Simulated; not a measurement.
{"formula": "SrAgIn2", "space_group": "Cmcm", "property": "optical response and colour of a metal", "method": {"name": "r²SCAN", "program": "dft", "known_error": "In our tests on 21 metals, its reflectance near 633 nm missed the measured one by 4 percentage points in the median, but by 19 to 28 in copper, TiN and AuAl₂, and in an earlier test by 38 in VN."}, "notes": ["The spectrum is that of independent particles, without local fields or spin–orbit coupling. The free electrons' damping isn't calculated, but taken as 0.1 eV. The transitions between bands are smeared by 0.1 eV, and their lifetimes, which would smooth peaks and dips, are left out.", "A reflectance is a flat surface's at normal incidence, and the colour is that of its mirror reflection in daylight. They and ε are means over polarisations. The film is free-standing and has that mean ε, and the sunlight is AM1.5G. The sphere is far smaller than the wavelength, and a value for a range is a mean over photon energy. The dip is the lowest clear local minimum from 390 to 750 nm, and its place is only rough.", "r²SCAN puts the filled d bands of Ag too high, so any transitions from them begin too low, in a true metal by some tenths of an eV.", "The lowest plasmon is taken as the first energy at which ε₁ rises through zero with an ε₂ under 2, or under 5 if that zero is sharp. The strongest peak of energy loss can lie far higher. Over 8 eV ε₁ often grazes zero, so the plasmon can be many eV wide, and another zero could have counted. Its energy hasn't been tested against measurement."], "structure": {"cell": {"a": 4.816, "b": 11.277, "c": 7.664}, "sites": [["Sr", "4c", 0, 0.0781, 0.25], ["Ag", "4c", 0, 0.7902, 0.25], ["In", "8f", 0, 0.364, 0.0552]], "relaxed_in": "r²SCAN", "starting_structure": "a calculated one from the Alexandria database"}, "values": {"unscreened_plasma_energy_of_free_electrons_eV": 4.0, "least_unscreened_plasma_energy_over_polarisations_eV": 3.57, "polarisation_of_plasmon_and_onset": "along a", "lowest_plasmon_eV": 10.9, "interband_onset_eV": null, "reflectance_percent": {"450 nm": 60, "550 nm": 59, "633 nm": 58, "650 nm": 58}, "permittivity_at_633_nm": {"ε1": -2.8, "ε2": 21}, "dip_in_reflectance": {"wavelength_nm": 490, "reflectance_percent": 58}, "interband_ε2": {"0.5 eV": 47, "0.75 eV": 46, "1 eV": 41, "1.25 eV": 29, "1.5 eV": 24, "2 eV": 21, "3 eV": 12, "5 eV": 3.2}, "plasmonic_quality_−ε1/ε2_at_633_nm": 0.14, "colour_CIELAB": {"L*": 81, "a*": 0, "b*": 0, "C*": 1}, "sunlight_absorbed_by_an_opaque_piece_percent": 38, "daylight_through_a_10_nm_film_percent": 23, "width_of_hyperbolic_range_eV": 0.0, "absorption_of_a_small_sphere_in_water_um2_per_um3": {"400 to 700 nm": 15, "700 to 1350 nm": 5.1}, "mean_interband_ε2_from_800_to_2500_nm": 37}, "ground_state": {"method": "r²SCAN", "program": "dft", "energy_above_hull_meV_per_atom": 23, "magnetic_order": "none"}, "notes_on_the_results": {"notes": ["The free electrons' plasma energy is 4.00 eV (4.3 along a, 4.1 along b and 3.6 along c). The plasmon is given for light polarised along a, where the crystal conducts best. That polarisation's ε₁ first rises through zero at 1.16 eV, but with an ε₂ of 16 that is too damped to count as a plasmon. The lowest zero that is sharp, or has little loss, is the plasmon at 10.90 eV.", "For light polarised along a, the ε₂ of the transitions between bands is already over 1 at 0.3 eV, the lowest energy that is looked at, so no onset is given. A clear window, in which it stays under 1 just above the plasmon, is looked for only where the plasmon lies under 5 eV.", "At 633 nm, by axis, ε is 5.5 + 23i along a, −11 + 20i along b and −3.3 + 18i along c. Depending on the polarisation, it reflects 53% along a, 66% along b and 56% along c, a contrast of 13 points.", "The absorption of a small sphere of it in water has no strong, clear peak between 0.5 and 5 eV, but rises to 166 μm² per μm³ by 5 eV. The sphere's plasmon needs ε₁ near −3.5 and a small ε₂.", "From 1.17 eV to 2.16 eV, ε₁ is negative for one polarisation and positive for another, and that is the widest of several such stretches. But to count as hyperbolic it has to be larger in size than ε₂ in both, and no such range is 0.05 eV wide. Within that stretch it comes nearest at 1.70 eV, where ε is 12 + 21i along a, −15 + 27i along b and −7.6 + 18i along c."]}, "run_times": {"this_property": ["r²SCAN single point with independent-particle optics (8 atoms, 288 k-points, 68 empty bands, k·p interpolation between the k-points): 41 min on 4 vCPUs (AMD EPYC)."]}}